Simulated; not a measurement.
{"formula": "LaRh3SiB", "space_group": "Cmcm", "property": "orbital make-up of the electronic states", "method": {"name": "r²SCAN, with Löwdin's projections of the states", "program": "our DFT code", "known_error": "In our tests on 61 crystals, our DFT code and VASP agreed within 0.05 eV on a centre and 1 point on a share nine times in ten, but another choice of orbitals often changes a share by 10 to 60% of itself, and typically moves a centre by 0.1 eV, or by 0.3 for an early metal's d and 0.7 for a metal's p."}, "notes": ["Our DFT code projects the states on free atoms' orbitals, made orthogonal by Löwdin's method, and our own script averages over energy, so counts and shares are approximate.", "A shell's centre is the mean energy of the middle 80% of its filled states, over all its element's atoms, and its marks are the means around their 10% and 90% points. Its count includes its share of the bonds, so a formally empty shell has one too.", "Energies are from the Fermi level, and states are counted down to −12 eV, or −17 for La 5d, Si 3p and B 2p. A shell may have gaps between its marks, so its centre is a mean and needn't be a level. Weight in a distant band can pull a mark far out, and the centre too.", "Densities of states are of both spins, and are converged to about 5%, except beside narrow peaks and in dips. Those at the Fermi level are averaged over about 0.1 eV, so beside a steep edge they take in its tail.", "The rest of the states lies in shells that aren't named, such as most elements' outer s, or in no orbital, as between the atoms. Most metals' empty p shells aren't projected on, so their neighbours' counts and shares take in part of that weight.", "The d shell of La is wide enough to take in part of the neighbours' states, so its weight in the filled states and at the Fermi level can be too high.", "The f shell of La is empty in the free atom, so its count is mixed in from other states, and its weight in the filled states and at the Fermi level depends much on the projection."], "structure": {"cell": {"a": 5.722, "b": 12.18, "c": 5.735}, "sites": [["La", "4c", 0, 0.2455, 0.25], ["Rh", "4c", 0, 0.7036, 0.25], ["Rh", "8e", 0.2523, 0, 0], ["Si", "4c", 0, 0.895, 0.25], ["B", "4c", 0, 0.5331, 0.25]], "relaxed_in": "r²SCAN", "starting_structure": "a calculated one from the Alexandria database"}, "values": {"filled_shells": {"La 5d": {"electrons_per_atom": 1.9, "centre_eV": -2.8, "lower_mark_eV": -6.1, "upper_mark_eV": -0.9}, "La 4f": {"electrons_per_atom": 0.2, "centre_eV": -1.87, "lower_mark_eV": -3.8, "upper_mark_eV": -0.6}, "Rh 4d": {"electrons_per_atom": 8.3, "centre_eV": -3.02, "lower_mark_eV": -5.6, "upper_mark_eV": -1.4}, "Si 3p": {"electrons_per_atom": 2.6, "centre_eV": -3.76, "lower_mark_eV": -5.8, "upper_mark_eV": -1.2}, "B 2p": {"electrons_per_atom": 2.3, "centre_eV": -4.58, "lower_mark_eV": -6.1, "upper_mark_eV": -1.4}}, "states_at_the_fermi_level_per_eV_per_atom": 0.24, "mean_states_per_eV_per_atom_in_ranges_from_the_fermi_level": {"−1.5 to 0 eV": 0.51, "−0.3 to 0 eV": 0.26, "0 to 0.3 eV": 0.27, "0 to 1.5 eV": 0.46}, "shares_at_the_fermi_level_percent": {"Rh 4d": 38, "La 5d": 18, "Si 3p": 13, "B 2p": 11, "La 4f": 3, "the rest": 16}, "states_at_the_fermi_level_per_eV_per_atom_of_its_element": {"La 5d": 0.26, "La 4f": 0.05, "Rh 4d": 0.18, "Si 3p": 0.19, "B 2p": 0.16}}, "ground_state": {"method": "r²SCAN", "program": "our DFT code", "energy_above_hull_meV_per_atom": 68, "magnetic_order": "none"}, "notes_on_the_results": {"notes": ["Within 1.5 eV of the Fermi level the density of states, per eV and atom and averaged over about 0.1 eV, is highest (1.31) at the lower end of that range. Within 1.5 eV of the Fermi level it is lowest (0.23) at +0.60 eV."]}, "run_times": {"this_property": ["Our DFT code, r²SCAN single point with density of states (12 atoms, 294 k-points, 2,028-point k-mesh for the density of states): 61 s on 16 vCPUs (Intel Xeon)."]}}